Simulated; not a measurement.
{"formula": "CuCrGeS4", "space_group": "Imma", "property": "altermagnetism and spin splitting", "method": {"name": "r²SCAN", "program": "dft", "known_error": "Its classing of a given order agreed with a second analysis for all 137 antiferromagnets in our tests, so it is as sure as the calculated order and structure."}, "notes": ["In the calculated order, spins are parallel out to 3.51 Å, and opposed in all of the Cr–Cr pairs at 6.07 Å and in 4/5 at 7.01 Å. The real crystal's pattern can be another.", "The remaining notes are on the crystal's structure and ground state.", "r²SCAN can choose the wrong magnetic order, or give one to a crystal that really has none."], "caution": "The crystal's structure or ground state is in some doubt; see the notes after the results.", "structure": {"cell": {"a": 7.017, "b": 7.063, "c": 9.866}, "sites": [["Cu", "4e", 0, 0.25, 0.6314], ["Cr", "4c", 0.25, 0.25, 0.25], ["Ge", "4a", 0, 0, 0], ["S", "8h", 0, 0.0179, 0.2426], ["S", "8i", 0.2396, 0.25, 0.0072]], "relaxed_in": "r²SCAN", "starting_structure": "a calculated one from the Alexandria database"}, "values": {"is_altermagnet": false, "largest_spin_moment_within_a_sphere_μB": 2.68, "best_other_order_less_best_altermagnet_meV_per_magnetic_atom": -19}, "ground_state": {"method": "r²SCAN", "program": "dft", "energy_above_hull_meV_per_atom": 0, "magnetic_order": "antiferromagnetic"}, "notes_on_the_results": {"notes": ["It isn't an altermagnet, since a translation takes one spin's atoms to the other's, which makes the two spins' bands the same at every k-point. Of the orders that were searched, the best altermagnet lies 19 meV per Cr higher. That compares the best order of each sort on the structure and k-points of the search's rougher runs, and so leaves out what each gains by relaxing.", "The remaining notes are on the crystal's structure and ground state.", "Without a U, the gap in r²SCAN of a compound with moments on an open d shell can be several times too narrow."]}}